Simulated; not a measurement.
{"series": "on hydroxylated bixbyite In₂O₃(111), with 3.4 bridging OH per nm²: M(NMe₂)₄ binds at O–H and loses NMe₂ as HNMe₂", "what_changes": "the central atom M", "about": "These values are gathered from the members' own records, and the series may have further members that aren't given here. A pair of members is compared in the methods that have both. The methods disagree on it if two put it in opposite orders, each by more than any stated margin, and it's otherwise too close to tell if one is within that margin. Signs are counted likewise. A percentage is null where the mean size is within the margin. Agreement between methods doesn't show that they're right.", "quantities": [{"quantity": "the barrier from the lowest earlier minimum on the surface to the saddle, in eV", "methods_and_checks": ["Plane-wave PAW DFT on slabs in the DFT code, with no zero-point terms. A learned potential proposed the structures, r²SCAN+rVV10 converged them, and any other method is a single point on those. This sort of step missed our check against measurements. Against 4 measured apparent activation energies, of silanes with silica's OH and of water with Al–CH₃, with zero-point terms added, r²SCAN+rVV10 was off by 0.27 eV on average (31% of their mean size), and too low in 2. On the same structures the error was 0.26 eV (30%) in HSE06-D3(BJ), 0.28 eV (33%) in rev-vdW-DF2, 0.48 eV (56%) in RPBE. Of 5 differences over 0.3 eV between those cases, r²SCAN+rVV10 had the right sign in 3, and was off by 0.45 eV (55%) on average. One reference was measured in supercritical CO₂, and one is our slope through two measured rates. No barrier of a metal precursor, or on a nitride, was checked. As a rough test of energies, one molecule's ligand exchanges in r²SCAN+rVV10 released this share of a whole cycle's measured heat, which includes the film's condensation: 72% for Al₂O₃. RPBE has no dispersion term, so can put a state that dispersion binds, as it does a large adsorbed molecule, far too high. The methods' agreement is therefore also counted without it."], "members": [{"member": "Hf", "note": "Its own record lists a doubt. DFT also found a path with no barrier, whose end or products lie higher.", "r²SCAN+rVV10": 0.29, "HSE06-D3(BJ)": 0.23, "rev-vdW-DF2": 0.16, "RPBE": 0.28}, {"member": "Sn", "note": "Its own record lists a doubt. DFT also found a path with no barrier, whose end or products lie higher.", "rev-vdW-DF2": 0.14, "RPBE": 0.13}, {"member": "Ti", "note": "Its own record lists a doubt.", "r²SCAN+rVV10": 0.43, "HSE06-D3(BJ)": 0.34, "rev-vdW-DF2": 0.25, "RPBE": -0.06}, {"member": "Zr", "note": "Its own record lists a doubt. DFT also found a path with no barrier, whose end or products lie higher.", "r²SCAN+rVV10": 0.06, "HSE06-D3(BJ)": 0.09, "rev-vdW-DF2": 0.05, "RPBE": 0.25}]}, {"quantity": "the largest rise on the whole way from the reactants to the products, any desorption included, in eV", "methods_and_checks": ["Plane-wave PAW DFT on slabs in the DFT code, with no zero-point terms. A learned potential proposed the structures, r²SCAN+rVV10 converged them, and any other method is a single point on those. This sort of step missed our check against measurements. Against 4 measured apparent activation energies, of silanes with silica's OH and of water with Al–CH₃, with zero-point terms added, r²SCAN+rVV10 was off by 0.27 eV on average (31% of their mean size), and too low in 2. On the same structures the error was 0.26 eV (30%) in HSE06-D3(BJ), 0.28 eV (33%) in rev-vdW-DF2, 0.48 eV (56%) in RPBE. Of 5 differences over 0.3 eV between those cases, r²SCAN+rVV10 had the right sign in 3, and was off by 0.45 eV (55%) on average. One reference was measured in supercritical CO₂, and one is our slope through two measured rates. No barrier of a metal precursor, or on a nitride, was checked. As a rough test of energies, one molecule's ligand exchanges in r²SCAN+rVV10 released this share of a whole cycle's measured heat, which includes the film's condensation: 72% for Al₂O₃. RPBE has no dispersion term, so can put a state that dispersion binds, as it does a large adsorbed molecule, far too high. The methods' agreement is therefore also counted without it."], "members": [{"member": "Hf", "note": "Its own record lists a doubt. DFT also found a path with no barrier, whose end or products lie higher.", "r²SCAN+rVV10": 0.47, "HSE06-D3(BJ)": 0.36, "rev-vdW-DF2": 0.33, "RPBE": 1.46}, {"member": "Sn", "note": "Its own record lists a doubt. DFT also found a path with no barrier, whose end or products lie higher.", "r²SCAN+rVV10": 0.39, "HSE06-D3(BJ)": 0.32, "rev-vdW-DF2": 0.27, "RPBE": 1.17}, {"member": "Ti", "note": "Its own record lists a doubt.", "r²SCAN+rVV10": 0.69, "HSE06-D3(BJ)": 0.55, "rev-vdW-DF2": 0.57, "RPBE": 1.46}, {"member": "Zr", "note": "Its own record lists a doubt. DFT also found a path with no barrier, whose end or products lie higher.", "r²SCAN+rVV10": 0.77, "HSE06-D3(BJ)": 0.71, "rev-vdW-DF2": 0.7, "RPBE": 0.65}], "agreement": {"margin": 0.03, "all methods but RPBE": {"on_each_member's_sign": {"agree": 4, "disagree": 0}, "on_each_pair's_order": {"agree": 6, "disagree": 0}}, "all methods": {"on_each_member's_sign": {"agree": 4, "disagree": 0}, "on_each_pair's_order": {"agree": 2, "disagree": 3, "too_close_to_tell": 1}}, "HSE06-D3(BJ) against r²SCAN+rVV10": {"on_each_member's_sign": {"agree": 4, "disagree": 0}, "on_each_pair's_order": {"agree": 6, "disagree": 0}, "mean_difference": -0.095, "mean_absolute_difference_as_percent_of_the_mean_size": 16.4, "mean_absolute_difference_in_changes_between_members_as_percent_of_their_mean_size": 20.6}, "rev-vdW-DF2 against r²SCAN+rVV10": {"on_each_member's_sign": {"agree": 4, "disagree": 0}, "on_each_pair's_order": {"agree": 6, "disagree": 0}, "mean_difference": -0.113, "mean_absolute_difference_as_percent_of_the_mean_size": 19.4, "mean_absolute_difference_in_changes_between_members_as_percent_of_their_mean_size": 15.4}, "RPBE against r²SCAN+rVV10": {"on_each_member's_sign": {"agree": 4, "disagree": 0}, "on_each_pair's_order": {"agree": 2, "disagree": 3, "too_close_to_tell": 1}, "mean_difference": 0.605, "mean_absolute_difference_as_percent_of_the_mean_size": 114.7, "mean_absolute_difference_in_changes_between_members_as_percent_of_their_mean_size": 245.6}}}, {"quantity": "the saddle's energy from the gas, in eV", "methods_and_checks": ["Plane-wave PAW DFT on slabs in the DFT code, with no zero-point terms. A learned potential proposed the structures, r²SCAN+rVV10 converged them, and any other method is a single point on those. This sort of step missed our check against measurements. Against 4 measured apparent activation energies, of silanes with silica's OH and of water with Al–CH₃, with zero-point terms added, r²SCAN+rVV10 was off by 0.27 eV on average (31% of their mean size), and too low in 2. On the same structures the error was 0.26 eV (30%) in HSE06-D3(BJ), 0.28 eV (33%) in rev-vdW-DF2, 0.48 eV (56%) in RPBE. Of 5 differences over 0.3 eV between those cases, r²SCAN+rVV10 had the right sign in 3, and was off by 0.45 eV (55%) on average. One reference was measured in supercritical CO₂, and one is our slope through two measured rates. No barrier of a metal precursor, or on a nitride, was checked. As a rough test of energies, one molecule's ligand exchanges in r²SCAN+rVV10 released this share of a whole cycle's measured heat, which includes the film's condensation: 72% for Al₂O₃. RPBE has no dispersion term, so can put a state that dispersion binds, as it does a large adsorbed molecule, far too high. The methods' agreement is therefore also counted without it."], "members": [{"member": "Hf", "note": "Its own record lists a doubt. DFT also found a path with no barrier, whose end or products lie higher.", "r²SCAN+rVV10": -2.07, "HSE06-D3(BJ)": -2.08, "rev-vdW-DF2": -1.58, "RPBE": 0.74}, {"member": "Sn", "note": "Its own record lists a doubt. DFT also found a path with no barrier, whose end or products lie higher.", "r²SCAN+rVV10": -1.83, "HSE06-D3(BJ)": -1.74, "rev-vdW-DF2": -1.3, "RPBE": 1.17}, {"member": "Ti", "note": "Its own record lists a doubt.", "r²SCAN+rVV10": -1.32, "HSE06-D3(BJ)": -1.35, "rev-vdW-DF2": -0.88, "RPBE": 1.4}, {"member": "Zr", "note": "Its own record lists a doubt. DFT also found a path with no barrier, whose end or products lie higher.", "r²SCAN+rVV10": -2.22, "HSE06-D3(BJ)": -2.23, "rev-vdW-DF2": -1.75, "RPBE": 0.65}], "agreement": {"margin": 0.03, "all methods but RPBE": {"on_each_member's_sign": {"agree": 4, "disagree": 0}, "on_each_pair's_order": {"agree": 6, "disagree": 0}}, "all methods": {"on_each_member's_sign": {"agree": 0, "disagree": 4}, "on_each_pair's_order": {"agree": 6, "disagree": 0}}, "HSE06-D3(BJ) against r²SCAN+rVV10": {"on_each_member's_sign": {"agree": 4, "disagree": 0}, "on_each_pair's_order": {"agree": 6, "disagree": 0}, "mean_difference": 0.01, "mean_absolute_difference_as_percent_of_the_mean_size": 1.9, "mean_absolute_difference_in_changes_between_members_as_percent_of_their_mean_size": 12.2}, "rev-vdW-DF2 against r²SCAN+rVV10": {"on_each_member's_sign": {"agree": 4, "disagree": 0}, "on_each_pair's_order": {"agree": 6, "disagree": 0}, "mean_difference": 0.483, "mean_absolute_difference_as_percent_of_the_mean_size": 25.9, "mean_absolute_difference_in_changes_between_members_as_percent_of_their_mean_size": 9.9}, "RPBE against r²SCAN+rVV10": {"on_each_member's_sign": {"agree": 0, "disagree": 4}, "on_each_pair's_order": {"agree": 6, "disagree": 0}, "mean_difference": 2.85, "mean_absolute_difference_as_percent_of_the_mean_size": 153.2, "mean_absolute_difference_in_changes_between_members_as_percent_of_their_mean_size": 30.6}}}, {"quantity": "the adsorption energy, in eV", "methods_and_checks": ["Plane-wave PAW DFT on slabs in the DFT code, with no zero-point terms. A learned potential proposed the structures, r²SCAN+rVV10 converged them, and any other method is a single point on those. This sort of step missed our check against measurements. Against 4 measured apparent activation energies, of silanes with silica's OH and of water with Al–CH₃, with zero-point terms added, r²SCAN+rVV10 was off by 0.27 eV on average (31% of their mean size), and too low in 2. On the same structures the error was 0.26 eV (30%) in HSE06-D3(BJ), 0.28 eV (33%) in rev-vdW-DF2, 0.48 eV (56%) in RPBE. Of 5 differences over 0.3 eV between those cases, r²SCAN+rVV10 had the right sign in 3, and was off by 0.45 eV (55%) on average. One reference was measured in supercritical CO₂, and one is our slope through two measured rates. No barrier of a metal precursor, or on a nitride, was checked. As a rough test of energies, one molecule's ligand exchanges in r²SCAN+rVV10 released this share of a whole cycle's measured heat, which includes the film's condensation: 72% for Al₂O₃. RPBE has no dispersion term, so can put a state that dispersion binds, as it does a large adsorbed molecule, far too high. The methods' agreement is therefore also counted without it."], "members": [{"member": "Hf", "note": "Its own record lists a doubt. In its adsorbed state a bond of the surface's own has already changed.", "r²SCAN+rVV10": -2.36, "HSE06-D3(BJ)": -2.31, "rev-vdW-DF2": -1.61, "RPBE": 1.46}, {"member": "Sn", "note": "Its own record lists a doubt. In its adsorbed state a bond of the surface's own has already changed. ", "HSE06-D3(BJ)": -1.96, "rev-vdW-DF2": -1.44, "RPBE": 1.04}, {"member": "Ti", "note": "Its own record lists a doubt. In its adsorbed state a bond of the surface's own has already changed.", "r²SCAN+rVV10": -1.75, "HSE06-D3(BJ)": -1.69, "rev-vdW-DF2": -1.13, "RPBE": 1.46}, {"member": "Zr", "note": "Its own record lists a doubt. In its adsorbed state a bond of the surface's own has already changed.", "r²SCAN+rVV10": -2.28, "HSE06-D3(BJ)": -2.33, "rev-vdW-DF2": -1.8, "RPBE": 0.4}]}, {"quantity": "the reaction energy, in eV", "methods_and_checks": ["Plane-wave PAW DFT on slabs in the DFT code, with no zero-point terms. A learned potential proposed the structures, r²SCAN+rVV10 converged them, and any other method is a single point on those. This sort of step missed our check against measurements. Against 4 measured apparent activation energies, of silanes with silica's OH and of water with Al–CH₃, with zero-point terms added, r²SCAN+rVV10 was off by 0.27 eV on average (31% of their mean size), and too low in 2. On the same structures the error was 0.26 eV (30%) in HSE06-D3(BJ), 0.28 eV (33%) in rev-vdW-DF2, 0.48 eV (56%) in RPBE. Of 5 differences over 0.3 eV between those cases, r²SCAN+rVV10 had the right sign in 3, and was off by 0.45 eV (55%) on average. One reference was measured in supercritical CO₂, and one is our slope through two measured rates. No barrier of a metal precursor, or on a nitride, was checked. As a rough test of energies, one molecule's ligand exchanges in r²SCAN+rVV10 released this share of a whole cycle's measured heat, which includes the film's condensation: 72% for Al₂O₃. RPBE has no dispersion term, so can put a state that dispersion binds, as it does a large adsorbed molecule, far too high. The methods' agreement is therefore also counted without it."], "members": [{"member": "Hf", "note": "Its own record lists a doubt.", "r²SCAN+rVV10": -2.0, "HSE06-D3(BJ)": -2.16, "rev-vdW-DF2": -1.71, "RPBE": -0.43}, {"member": "Sn", "note": "Its own record lists a doubt. ", "r²SCAN+rVV10": -2.07, "HSE06-D3(BJ)": -2.11, "rev-vdW-DF2": -1.62, "RPBE": -0.07}, {"member": "Ti", "note": "Its own record lists a doubt. In RPBE another of its products lies lower.", "r²SCAN+rVV10": -2.14, "HSE06-D3(BJ)": -2.26, "rev-vdW-DF2": -1.66, "RPBE": -0.15}, {"member": "Zr", "note": "Its own record lists a doubt.", "r²SCAN+rVV10": -1.95, "HSE06-D3(BJ)": -1.98, "rev-vdW-DF2": -1.52, "RPBE": 0.33}], "agreement": {"margin": 0.03, "all methods but RPBE": {"on_each_member's_sign": {"agree": 4, "disagree": 0}, "on_each_pair's_order": {"agree": 4, "disagree": 2}}, "all methods": {"on_each_member's_sign": {"agree": 3, "disagree": 1}, "on_each_pair's_order": {"agree": 4, "disagree": 2}}, "HSE06-D3(BJ) against r²SCAN+rVV10": {"on_each_member's_sign": {"agree": 4, "disagree": 0}, "on_each_pair's_order": {"agree": 5, "disagree": 1}, "mean_difference": -0.0875, "mean_absolute_difference_as_percent_of_the_mean_size": 4.3, "mean_absolute_difference_in_changes_between_members_as_percent_of_their_mean_size": 73.4}, "rev-vdW-DF2 against r²SCAN+rVV10": {"on_each_member's_sign": {"agree": 4, "disagree": 0}, "on_each_pair's_order": {"agree": 4, "disagree": 2}, "mean_difference": 0.412, "mean_absolute_difference_as_percent_of_the_mean_size": 20.2, "mean_absolute_difference_in_changes_between_members_as_percent_of_their_mean_size": 92.2}, "RPBE against r²SCAN+rVV10": {"on_each_member's_sign": {"agree": 3, "disagree": 1}, "on_each_pair's_order": {"agree": 4, "disagree": 2}, "mean_difference": 1.96, "mean_absolute_difference_as_percent_of_the_mean_size": 96.1, "mean_absolute_difference_in_changes_between_members_as_percent_of_their_mean_size": 334.4}}}]}